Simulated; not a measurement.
{"formula": "Sr2SnSe3", "space_group": "C2/c", "property": "electronic permittivity and Born charges", "method": {"name": "HSE06 perturbation theory, with the ions held, on the structure from r²SCAN+rVV10", "program": "dft", "known_error": "In our tests of HSE06 on 19 crystals without moments, the electronic permittivity was typically 2% from the measured one, and at worst 35% too low."}, "notes": ["The indices and the reflectance, at normal incidence, hold well below the gap and above the vibrations, and the polarisability is by Clausius and Mossotti's relation. A single permittivity is a mean over directions, and the single index and the reflectance follow from the mean electronic permittivity. The principal indices are listed lowest first, and the birefringence is their spread.", "Tensors have x along a and y in the plane of a and b, and a Born tensor is that of the atom at its site's listed position, with a row for each direction of the field. An element's sites are numbered in the structure's order.", "The structure's stability wasn't tested in HSE06.", "The values leave out spin–orbit coupling.", "The remaining notes are on the crystal's structure and ground state.", "The gap in r²SCAN+rVV10 is typically 20 to 30% too narrow, by our tests."], "caution": "Some of these results are doubtful; see the notes after them.", "values": {"electronic_permittivity": 7.09, "refractive_index": 2.66, "principal_refractive_indices": [2.53, 2.627, 2.822], "birefringence": 0.292, "reflectance_below_the_gap": 0.206, "electronic_polarisability_Å3_per_formula_unit": 28.4, "electronic_permittivity_tensor": [[6.45, 0, -0.15], [0, 7.96, 0], [-0.15, 0, 6.85]], "born_charges_e": [{"site": "Sr", "mean": 2.38, "tensor": [[2.54, -0.02, 0.1], [-0.08, 2.32, 0.3], [0.1, 0.04, 2.28]]}, {"site": "Sn", "mean": 3.74, "tensor": [[3.33, 0, -0.35], [0, 3.64, 0], [-0.35, 0, 4.26]]}, {"site": "Se1", "mean": -2.88, "tensor": [[-2.19, 0, -0.02], [0, -4.32, 0], [-0.03, 0, -2.12]]}, {"site": "Se2", "mean": -2.81, "tensor": [[-3.1, 0, 0.09], [0.09, -1.99, -0.19], [0.09, 0.02, -3.35]]}]}, "structure": {"cell": {"a": 13.845, "b": 6.197, "c": 8.737, "beta": 108.4}, "sites": [["Sr", "8f", 0.1663, 0.0006, 0.0831], ["Sn", "4e", 0, 0.4882, 0.25], ["Se", "4e", 0, 0.0375, 0.25], ["Se", "8f", 0.1646, 0.4996, 0.5824]], "relaxed_in": "r²SCAN+rVV10", "starting_structure": "a calculated one from the Alexandria database"}, "ground_state": {"method": "r²SCAN+rVV10", "program": "dft", "energy_above_hull_meV_per_atom": 34, "magnetic_order": "none"}, "notes_on_the_results": {"notes": ["Those differ slightly, which adds to the error of any difference between the runs, and can by itself fail a check.", "The field's k-mesh was a little too coarse. So HSE06's response is corrected by two thirds of the change that r²SCAN shows from that mesh to a converged one, since HSE06's electronic permittivity changed by about that share in our tests. Uncorrected, the mean electronic permittivity is 7.01."]}, "run_times": {"this_property": ["HSE06 single point (12 atoms, 15 k-points): 28 s on 16 vCPUs (Intel Xeon).", "HSE06 DFPT permittivity and Born charges with their ground state (12 atoms, 15 k-points): 26 min on 16 vCPUs (Intel Xeon).", "HSE06 DFPT permittivity and Born charges with their ground state (12 atoms, 50 k-points): 34 min on 32 vCPUs (Intel Xeon).", "r²SCAN DFPT permittivity and Born charges with their ground state, 2 runs (12 atoms): 80 s (15 k-points) and 4.2 min (50 k-points) on 16 vCPUs (Intel Xeon).", "r²SCAN DFPT permittivity and Born charges with their ground state (12 atoms, 36 k-points, 135-point k-mesh for the density and further k-points of its own for the field's response): 6.0 min on 16 vCPUs (Intel Xeon).", "Together these used 28 vCPU-hours."]}}